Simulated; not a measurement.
{"formula": "Ba3Pt3Ga8", "space_group": "Immm", "property": "electric field gradients and quadrupole couplings", "method": {"name": "r²SCAN", "program": "dft", "known_error": "These runs use's own PAW data, which differ from the ground state's."}, "notes": ["The gradients are for atoms at rest. Vzz is the tensor's principal value of largest size. A coupling is the size of eQVzz/h, for the isotope's tabulated quadrupole moment Q (Stone, IAEA, INDC(NDS)-0833, 2021). A site's number counts its element's sites in the structure's order.", "Spin–orbit coupling is left out, which can move the gradients at and beside Pt. In our tests it moved some heavy elements' by next to nothing, and Bi's in Bi₂Se₃ by over half."], "caution": "Some of these results are doubtful; see the notes after them.", "values": {"sites": {"Ba1": {"Vzz_1e21_V_per_m2": -14.8, "asymmetry": 0.98, "isotope": "137Ba", "quadrupole_coupling_size_MHz": 84.7, "highest_NQR_line_MHz": 48.6}, "Ba2": {"Vzz_1e21_V_per_m2": -9.93, "asymmetry": 0.98, "isotope": "137Ba", "quadrupole_coupling_size_MHz": 56.7, "highest_NQR_line_MHz": 32.6}, "Pt1": {"Vzz_1e21_V_per_m2": 26.4, "asymmetry": 0.29, "Vzz_axis": "along a"}, "Pt2": {"Vzz_1e21_V_per_m2": 22.6, "asymmetry": 0.23, "Vzz_axis": "along b"}, "Ga1": {"Vzz_1e21_V_per_m2": -2.37, "asymmetry": 0.34, "isotope": "69Ga", "quadrupole_coupling_size_MHz": 9.81, "highest_NQR_line_MHz": 5.0}, "Ga2": {"Vzz_1e21_V_per_m2": -11.3, "asymmetry": 0.06, "isotope": "69Ga", "quadrupole_coupling_size_MHz": 46.7, "highest_NQR_line_MHz": 23.4}}}, "structure": {"cell": {"a": 4.411, "b": 11.445, "c": 12.597}, "sites": [["Ba", "2a", 0, 0, 0], ["Ba", "4i", 0, 0, 0.3215], ["Pt", "2d", 0.5, 0, 0.5], ["Pt", "4h", 0, 0.2556, 0.5], ["Ga", "8l", 0, 0.2962, 0.1054], ["Ga", "8l", 0, 0.3275, 0.3132]], "relaxed_in": "r²SCAN", "starting_structure": "a guess, made by putting other elements into a known structure and scaling its cell"}, "ground_state": {"method": "r²SCAN", "program": "dft", "energy_above_hull_meV_per_atom": 83, "magnetic_order": "none"}, "notes_on_the_results": {"notes": ["By Löwdin's projections in the DFT code, Pt1's d orbitals hold 9.06 electrons, and dxy + dx²−y² − (dxz + dyz)/2 − dz² is −0.18, with z along the axis of Vzz; Pt2's d orbitals hold 9.04 electrons, and dxy + dx²−y² − (dxz + dyz)/2 − dz² is −0.22, with z along the axis of Vzz. These counts move charge from anions to cations, so they compare only between sites with like neighbours, and to about 0.03 electron. A positive imbalance makes Vzz more positive, but uneven p orbitals, which aren't counted, often outweigh it.", "The gradient at Pt1 and Pt2 is what is left of large parts that cancel.", "At Ba1, Ba2, Ga1 and Ga2, a coarser mesh of k-points may change the gradient by up to a quarter, or by 0.04 × 10²¹ V/m² where it is small.", "We haven't compared a gradient at Pt1 and Pt2 with measurement, so the known error doesn't cover it.", "Where the asymmetry is near 1, Vzz's sign and axis say little.", "The remaining notes are on the crystal's structure and ground state.", "The crystal's relaxation moved far from the starting structure."]}, "run_times": {"this_property": ["r²SCAN single point with electric field gradients (14 atoms, 640 k-points): 1.8 min on 4 vCPUs (Intel Xeon).", "r²SCAN single point with electric field gradients on a coarser k-mesh as a check (14 atoms, 288 k-points): 1.9 min on 4 vCPUs (Intel Xeon).", "r²SCAN single point (14 atoms, 288 k-points): 17 s on 16 vCPUs (AMD EPYC).", "Together these used 19 vCPU-minutes."]}}